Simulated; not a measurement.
{"formula": "BaMnAsF", "space_group": "P4/nmm", "property": "band gap", "method": {"name": "HSE06, without phonons or spin–orbit coupling", "program": "dft", "known_error": "We have no test on such magnets, and in our tests on 44 magnetic insulators of 3d metals HSE06 missed the measured gap by 0.7 eV on average."}, "notes": ["The remaining notes are on the crystal's structure and ground state.", "r²SCAN can choose the wrong magnetic order, or give one to a crystal that really has none."], "structure": {"origin_choice": 2, "cell": {"a": 4.267, "c": 9.604}, "sites": [["Ba", "2c", 0.25, 0.25, 0.3391], ["Mn", "2a", 0.75, 0.25, 0], ["As", "2c", 0.25, 0.25, 0.8492], ["F", "2b", 0.75, 0.25, 0.5]], "relaxed_in": "r²SCAN", "starting_structure": "a calculated one from the Open Quantum Materials Database"}, "values": {"band_gap_eV": 1.87, "gap_type": "direct", "valence_top_at": "Γ", "conduction_bottom_at": "Γ", "least_direct_gap_eV": 1.87}, "ground_state": {"method": "r²SCAN", "program": "dft", "energy_above_hull_meV_per_atom": 0, "band_gap_eV": 1.3, "magnetic_order": "antiferromagnetic"}, "run_times": {"this_property": ["HSE06 single point with band energies (8 atoms, 75 k-points, bands at 1 k-point, spin-polarised): 76 s on 16 vCPUs (AMD EPYC)."]}}